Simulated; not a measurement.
{"formula": "TlPbRuCl6", "space_group": "P-31c", "property": "orbital make-up of the electronic states", "method": {"name": "r²SCAN+rVV10, with Löwdin's projections of the states", "program": "our DFT code", "known_error": "In our tests on 61 crystals, our DFT code and VASP agreed within 0.05 eV on a centre and 1 point on a share nine times in ten, but another choice of orbitals often changes a share by 10 to 60% of itself, and typically moves a centre by 0.1 eV, or by 0.3 for an early metal's d and 0.7 for a metal's p."}, "notes": ["Our DFT code projects the states on free atoms' orbitals, made orthogonal by Löwdin's method, and our own script averages over energy, so counts and shares are approximate.", "A shell's centre is the mean energy of the middle 80% of its filled states, over all its element's atoms, and its marks are the means around their 10% and 90% points. Its count includes its share of the bonds, so a formally empty shell has one too.", "Energies are from the valence-band top, and states are counted down to −12 eV, or −17 for Tl 6s, Tl 6p, Pb 6s, Pb 6p and Cl 3p. A shell may have gaps between its marks, so its centre is a mean and needn't be a level. Weight in a distant band can pull a mark far out, and the centre too.", "The shares of the highest filled and the lowest empty state are means over any states that are degenerate with them. Those within 0.3 eV can differ, since a flatter band nearby can outweigh that state.", "The rest of the states lies in shells that aren't named, such as most elements' outer s, or in no orbital, as between the atoms. Most metals' empty p shells aren't projected on, so their neighbours' counts and shares take in part of that weight.", "These states are calculated without spin–orbit coupling, which would split Pb 6p and Tl 6p.", "The remaining notes are on the crystal's structure and ground state.", "Without a U, the gap in r²SCAN+rVV10 of a compound with moments on an open d shell can be several times too narrow.", "With spin–orbit coupling a gap in r²SCAN+rVV10 is usually too narrow, so it needn't be nearer the real one than the gap without.", "The magnetic orders were compared without spin–orbit coupling, which is strong on Ru, and can change which is lowest.", "r²SCAN+rVV10 can choose the wrong magnetic order, or give one to a crystal that really has none."], "caution": "The crystal's structure or ground state is in some doubt; see the notes after the results.", "structure": {"cell": {"a": 7.036, "c": 12.266}, "sites": [["Tl", "2b", 0, 0, 0], ["Pb", "2c", "1/3", "2/3", 0.25], ["Ru", "2d", "2/3", "1/3", 0.25], ["Cl", "12i", 0.0548, 0.3957, 0.6378]], "relaxed_in": "r²SCAN+rVV10", "starting_structure": "a calculated one from the Alexandria database"}, "values": {"filled_shells": {"Tl 6s": {"electrons_per_atom": 2.0, "centre_eV": -4.17, "lower_mark_eV": -6.1, "upper_mark_eV": -1.7}, "Tl 6p": {"electrons_per_atom": 0.8, "centre_eV": null, "lower_mark_eV": null, "upper_mark_eV": -1.6}, "Pb 6s": {"electrons_per_atom": 2.0, "centre_eV": -7.42, "lower_mark_eV": -8.8, "upper_mark_eV": -2.0}, "Pb 6p": {"electrons_per_atom": 1.2, "centre_eV": null, "lower_mark_eV": null, "upper_mark_eV": -2.2}, "Ru 4d": {"electrons_per_atom": 6.6, "centre_eV": -2.56, "lower_mark_eV": -5.2, "upper_mark_eV": -0.3}, "Cl 3p": {"electrons_per_atom": 5.4, "centre_eV": -3.56, "lower_mark_eV": -5.3, "upper_mark_eV": -2.0}}, "shares_within_0.3_eV_of_the_valence_band_top_percent": {"Ru 4d": 65, "Cl 3p": 28, "Tl 6s": 2, "Pb 6s": 2, "Tl 6p": 2, "Pb 6p": 1, "the rest": 1}, "shares_within_0.3_eV_of_the_conduction_band_bottom_percent": {"Ru 4d": 75, "Cl 3p": 20, "Pb 6p": 1, "Pb 6s": 1, "Tl 6p": 1, "the rest": 2}, "shares_of_the_highest_filled_state_percent": {"Ru 4d": 60, "Cl 3p": 33, "Tl 6s": 4, "Pb 6s": 2, "the rest": 1}, "shares_of_the_lowest_empty_state_percent": {"Ru 4d": 79, "Cl 3p": 16, "Pb 6p": 2, "Tl 6p": 1, "the rest": 2}, "other_spins_edge_below_the_valence_band_top_eV": 0.33, "other_spins_edge_above_the_conduction_band_bottom_eV": 1.16, "top_and_bottom_have_opposite_spins": false}, "ground_state": {"method": "r²SCAN+rVV10", "program": "our DFT code", "energy_above_hull_meV_per_atom": 90, "magnetic_order": "ferromagnetic", "kind_of_order_is_decided_in_this_method": false}, "notes_on_the_results": {"notes": ["Part of Tl 6p lies far down, among the s bands, which pull its lower mark down to −15.9 eV, and can pull its centre too, which comes out at −6.34 eV, so neither is given as a value.", "Part of Pb 6p lies far down, among the s bands, which pull its lower mark down to −15.8 eV, and can pull its centre too, which comes out at −5.67 eV, so neither is given as a value.", "The remaining notes are on the crystal's structure and ground state.", "The magnetic order is undecided, since the lowest states are too close to rank with confidence.", "The gap depends on the order: in r²SCAN+rVV10 and on the same k-points, another state, with opposed spins and no net moment, has a gap that is 0.07 eV wider."]}, "run_times": {"this_property": ["Our DFT code, r²SCAN+rVV10 single point with density of states (18 atoms, 75 k-points, 405-point k-mesh for the density of states, spin-polarised): 2.9 min on 16 vCPUs (Intel Xeon)."]}}